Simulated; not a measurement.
{"formula": "Cu6ZrWS8", "space_group": "F-43m", "property": "electric field gradients and quadrupole couplings", "method": {"name": "r²SCAN", "program": "dft", "known_error": "In our tests on 74 crystals, 83 quadrupole couplings of various elements lay typically 10% from the measured ones, and within 25% four times in five, though small ones can be far off."}, "notes": ["The gradients are for atoms at rest. Vzz is the tensor's principal value of largest size. A coupling is the size of eQVzz/h, for the isotope's tabulated quadrupole moment Q (Stone, IAEA, INDC(NDS)-0833, 2021). A site's number counts its element's sites in the structure's order.", "Spin–orbit coupling is left out, which can move the gradients at and beside W. In our tests it moved some heavy elements' by next to nothing, and Bi's in Bi₂Se₃ by over half.", "The remaining notes are on the crystal's structure and ground state.", "r²SCAN puts Cu's and Ag's filled d levels too high, so such a compound's gap is typically 0.6 to 1.1 eV too narrow, and can close."], "values": {"sites": {"Cu": {"Vzz_1e21_V_per_m2": 4.94, "asymmetry": 0.44, "Vzz_axis": "along ⟨110⟩", "isotope": "63Cu", "quadrupole_coupling_size_MHz": 26.3, "highest_NQR_line_MHz": 13.5}, "Zr": {"Vzz_1e21_V_per_m2": 0.0}, "W": {"Vzz_1e21_V_per_m2": 0.0}, "S1": {"Vzz_1e21_V_per_m2": -7.63, "asymmetry": 0.0, "isotope": "33S", "quadrupole_coupling_size_MHz": 12.8, "highest_NQR_line_MHz": 6.4}, "S2": {"Vzz_1e21_V_per_m2": -1.3, "asymmetry": 0.0, "isotope": "33S", "quadrupole_coupling_size_MHz": 2.18, "highest_NQR_line_MHz": 1.09}}}, "structure": {"cell": {"a": 10.996}, "sites": [["Cu", "24f", 0.2539, 0, 0], ["Zr", "4a", 0, 0, 0], ["W", "4b", 0.5, 0.5, 0.5], ["S", "16e", 0.1258, 0.1258, 0.1258], ["S", "16e", 0.6185, 0.6185, 0.6185]], "relaxed_in": "r²SCAN", "starting_structure": "a calculated one, made by putting other elements into a structure from the Materials Project or the Crystallography Open Database and relaxing it with the learned potential PET-OMat"}, "ground_state": {"method": "r²SCAN", "program": "dft", "energy_above_hull_meV_per_atom": 32, "magnetic_order": "none"}, "notes_on_the_results": {"notes": ["By Löwdin's projections, Cu's d orbitals hold 9.73 electrons, and dxy + dx²−y² − (dxz + dyz)/2 − dz² is +0.06, with z along the axis of Vzz. These counts move charge from anions to cations, so they compare only between sites with like neighbours, and to about 0.03 electron. A positive imbalance makes Vzz more positive, but uneven p orbitals, which aren't counted, often outweigh it."]}, "run_times": {"this_property": ["r²SCAN single point with electric field gradients (16 atoms, 5×5×5 k-mesh): 19 s on 4 vCPUs (AMD EPYC).", "r²SCAN single point (16 atoms, 5×5×5 k-mesh): 24 s on 4 vCPUs (AMD EPYC).", "Together these used 2.9 vCPU-minutes."]}}